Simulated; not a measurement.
{"formula": "Lu", "space_group": "P6_3/mmc", "property": "sound speeds, the Debye temperature, and rough estimates of the thermal conductivity", "method": {"name": "Christoffel's equation for sound, starting from the crystal as relaxed in BEEF-vdW", "program": "VASP 6.6.1", "run_in": "BEEF-vdW", "by_quantity": ["Debye temperature, longitudinal speed of sound, transverse speed of sound: BEEF-vdW, from the elastic constants"], "in_general": "The elastic constants, from strained cells in the ground state's own method, give the speeds and the Debye temperature. Cahill's model gives the conductivity of a glass, and Slack's formula a rough one for the crystal, with no scattering calculated and the anharmonicity guessed from Poisson's ratio. In our test on 51 measured crystals, with r²SCAN's elastic constants, Slack's was typically off by a factor of 2.6, either way. The ground state's own program gives the stresses. Our own scripts fit the elastic constants to them, and apply the published formulas."}, "structure": {"cell": {"a": 3.516, "c": 5.476}, "sites": [["Lu", "2c", "1/3", "2/3", 0.25]], "relaxed_in": "BEEF-vdW", "starting_structure": "a measured one from the Crystallography Open Database"}, "values": {"longitudinal_sound_speed_of_a_polycrystal_in_km/s": 3.0, "shear_sound_speed_of_a_polycrystal_in_km/s": 1.79, "Debye_mean_of_the_sound_speeds_in_km/s": 1.98, "highest_sound_speed_in_any_direction_in_km/s": 3.1, "lowest_sound_speed_in_any_direction_in_km/s": 1.74, "acoustic_impedance_of_a_polycrystal_in_MRayl": 29.7, "Debye_temperature_from_the_elastic_constants_in_K": 191, "least_lattice_thermal_conductivity_at_300_K_by_Cahill's_model_in_W/(m_K)": 0.38, "lattice_thermal_conductivity_at_300_K_by_Slack's_formula_in_W/(m_K)": null}, "notes_on_the_results": {"notes": ["Sound, from the elastic constants by VASP's BEEF-vdW: in a polycrystal 3.00 km/s lengthwise and 1.79 in shear, from a bulk modulus of 46.8 GPa, a shear modulus of 31.7 GPa and a density of 9.91 g/cm³. Its acoustic impedance is 29.7 MRayl.", "The three waves' speeds in km/s are 3.03, 1.77 and 1.74 along a; 3.10, 1.74 and 1.74 along c. Over all directions they range from 1.74 to 3.10.", "Debye temperature: 191 K, from a mean speed of 1.98 km/s, which is over the single crystal's directions and weights the slowest waves most.", "Cahill's model gives 0.38 W/(m K) at 300 K for the conductivity that its lattice would have as a glass, which is roughly the least that it could have.", "In BEEF-vdW it is a metal, whose electrons carry and scatter heat, so Slack's estimate is left out."]}, "run_times": {"this_calculation": ["The learned potential PET-OMat, finite-difference Hessian to precondition DFT's relaxation, 4 runs (2 atoms): 1 to 13 s each on 4 vCPUs (Intel Xeon), summing to 27 s.", "VASP, BEEF-vdW relaxation in a fixed cell for the elastic constants, 4 runs (2 atoms, 7,935 k-points): from 2.2 min (1 step) to 11 min (2 steps) on 16 vCPUs, summing to 26 min.", "Together these used 7.0 vCPU-hours."]}}